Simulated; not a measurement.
{"title": "Solution and diffusion of Br in amorphous Ru₅₀Ta₅₀", "host": "amorphous Ru₅₀Ta₅₀", "guest": "Br", "method": "Plane-wave PAW DFT in VASP 6.6.1, as means over periodic cells of 100 to 120 atoms that learned potentials quenched. The learned potential PET-MAD-S 1.6 mapped the guest's sites and hops. r²SCAN chose among them, and relaxed the lowest site and the highest saddle. PBEsol and RPBE are single points on those structures, scaled to their own volumes of the host, and may themselves prefer others. The searches, relaxations and vibrations used 400 eV, the k-point (¼, ¼, ¼), Gaussian smearing of 0.15 eV and, for most elements, cheaper PAW files. The final single points used 500 eV, a shifted 2×2×2 mesh and smearing of 0.1 eV, extrapolated to none, with the files Br_GW, Ru_pv, Ta_pv. Atoms were moved without spin. r²SCAN's final run was repeated from starting moments for the glass alone, and for another structure if that or a rough test of its own gained over 0.01 eV. The lower counts, and the other methods have no spin. r²SCAN favours moments, so a few μB in a cell needn't mean that the real glass is magnetic. The potential's own forces on the glass alone were subtracted from it, and we added weak springs against the glass's rearrangements, which it puts too low. Sites and tops were ranked by DFT's single points, less the potential's estimate of their further relaxation, and it also chose the steps of DFT's relaxations. The highest saddle was converged on DFT's forces, has a negative curvature along its mode, and was relaxed to both sides. The energies of the other sites and tops are r²SCAN's single points at structures that the potential relaxed, and so are too high, and can lie over the converged saddle. The chain's neighbours and jumps are all the potential's, and its sample of places is spread evenly over the potential's ranking.", "lab_check": "This sort of case hasn't been checked against measurements. For H in metallic glasses, the same calculation mostly gave barriers that were too high, by 30 to 80%, and too low a D.", "known_errors": "Six cells with H, O or F were repeated in r²SCAN in four ways: on a 3×3×3 mesh, at 600 eV with more exact PAW files, relaxed on the final settings, and in a second program (our DFT code). The activation energy of diffusion moved by at most 0.08 eV or 6%, and the solution energy by at most 0.03 eV or 14% for H, and 0.11 eV or 3% for O and F. The search can err by more. A harder map, from another seed, changed neither energy in three cells with H. In six with O or F it left the solution energy alone, and changed the activation energy by −7 to +3%, or once by −13% through a fall of the glass's own. In three with Cl it moved the solution energy by −0.9 to +0.2 eV (up to 70%), and the activation energy by −8 to +39%. Relaxing four more sites in DFT gave a lower total energy in 2 of 12 cells with O or F, by 8 and 24% of the activation energy, perhaps through falls of the glass's own. No other guest had these tests. They came before a further search, with the guest in each host atom's place, which a cell names if it had it. Between the cells of one glass, the activation energy of diffusion has a standard deviation of about 15%. The solution energy's is 0.06 eV for H in alloys and 0.2 eV in nitrides and carbides (of a typical 0.4 eV), 0.2 to 0.3 eV for N, O and F (about 10%), 0.3 to 0.4 eV for B, C and Cl (35 to 50%), and 0.2, 0.45 and 0.7 eV for He, S and Ar (about 20%). Br's is 0.7 eV, as large as its typical value. A smaller difference between two hosts may be chance.", "the_host": {"cells": "3 periodic cells with no surface, chosen from four or five for a low energy and no strong Bragg peak, though so small a cell can be partly ordered or demixed. Learned potentials quenched them from the melt (NEP89, under 1 GPa, at about 9 K/ps; PET-MAD-S 1.6 at about 60 and 70 K/ps). The learned PET-MAD-S 1.6 annealed each briefly and kept whichever of 550 or more local disturbances, swaps of unlike atoms among them, lowered it, and r²SCAN relaxed it to about zero stress, in our DFT code, which also gave its density and modulus. Such a glass can still settle further, and a deposited film can be more porous, less pure or crystalline.", "atoms_in_a_cell": {"Ru": 50, "Ta": 50}, "density_g_cm3": 14.5, "rough_bulk_modulus_GPa": 250.0}, "definitions": "The guest is one added, neutral atom in a cell of fixed size. No atom is taken out, so a slow reaction with the film could end lower. Its solution energy is that of the lowest site found, over the glass and one atom's share of Br₂ gas, in the same method. The activation energy of permeation is that of the highest saddle on the lowest chain of hops found that repeats without end, in whichever direction is easiest, from the same zero, and can be negative. That of diffusion is the difference of the two. Both are for a dilute guest that has found the lowest site, with no pores, surfaces or other guests, and none of the three includes vibrations. A chain restores the glass once in each period, so any easier way that leaves it changed, as by trading places with its atoms, is missed. Sites at which the potential shows that the glass has had a fall of its own aren't used. Where DFT still finds that the glass's moves at the site or the saddle lower it without the guest, that energy counts from the lower glass. The guest's own damage can hide such a fall, and none is taken out of the total energies of the chain and the other places. Vibrations are the guest's own, harmonic, with the host held, and at the saddle the two highest count. All three can be real there, since the unstable mode also moves the host. A zero-point term is to be added to its energy. D can be off by several orders of magnitude, and by most when cold. It's the chain's mean squared jump times the quantum harmonic rate from the lowest site over the highest saddle, with no tunnelling, no other sites filled and no other saddles. Its mean over the cells is geometric. A partial volume comes from the rise in pressure and the host's rough bulk modulus, and so does the estimated change at a relaxed volume, which isn't included in any value. Neighbours are at most 15% farther than the nearest atom, or 28% once each distance is divided by the sum of the two covalent radii. atoms_near gives the x, y and z from the guest, in Å, of the atoms within 3.4 Å. Charges are Bader's.", "means_over_the_cells": {"solution_energy_eV": {"PBEsol": 1.32, "RPBE": 1.94}, "activation_energy_of_permeation_eV": {"r²SCAN": 4.32, "PBEsol": 3.8, "RPBE": 4.41}, "activation_energy_of_diffusion_eV": {"r²SCAN": 2.66, "PBEsol": 2.47, "RPBE": 2.47}, "zero-point_terms_eV": {"r²SCAN": {"solution_energy": 0.02, "activation_energy_of_permeation": 0.02, "activation_energy_of_diffusion": 0.0}}, "log10_of_D_in_m²_per_s": {"25 °C": {"r²SCAN": -52.2, "PBEsol": -48.9, "RPBE": -48.9, "spread": 3.3}, "100 °C": {"r²SCAN": -43.1, "PBEsol": -40.5, "RPBE": -40.5, "spread": 2.6}, "400 °C": {"r²SCAN": -27.1, "PBEsol": -25.7, "RPBE": -25.6, "spread": 1.5}}, "log10_of_the_ideal_gas's_pressure_in_bar_that_half_fills_the_lowest_site": {"25 °C": {"r²SCAN": 66.2, "PBEsol": 55.0, "RPBE": 75.9, "spread": 20.9}, "100 °C": {"r²SCAN": 54.8, "PBEsol": 45.9, "RPBE": 62.6, "spread": 16.7}, "400 °C": {"r²SCAN": 34.5, "PBEsol": 29.5, "RPBE": 38.8, "spread": 9.3}}}, "methods_agree_on_the_sign_of": {"solution_energy": true, "activation_energy_of_permeation": true}, "methods'_spread_as_a_%_of_the_activation_energy_of_diffusion": 7, "by_cell": {"cell 1": {"search": "On the potential, 220 starts, 100 shakes of the lower sites and 542 rough paths gave sites at 106 places over 1 Å apart, and 65 saddles. No saddles were found to join 15 of the paths that were refined, which count by their highest points. In its further search for the lowest site, 500 starts had the guest in a host atom's place, and that atom in a hole beside it.", "solution_energy_eV": {"PBEsol": 1.12, "RPBE": 1.76}, "activation_energy_of_permeation_eV": {"r²SCAN": 4.52, "PBEsol": 4.0, "RPBE": 4.59}, "activation_energy_of_diffusion_eV": {"r²SCAN": 3.08, "PBEsol": 2.88, "RPBE": 2.83}, "r²SCAN": {"lowest_site": {"neighbours_Å": "Ru 2.43, Ru 2.56, Ta 2.57, Ru 2.58, Ta 2.72, Ta 2.73", "charge_e": -0.61, "cell's_moment_μB": {"with_the_guest": 0.0, "glass_alone": 0.0}, "wavenumbers_per_cm": "146, 169, 206", "partial_volume_Å³": 19.8, "estimated_change_at_a_relaxed_volume_eV": -0.33, "host's_largest_move_Å": "Ru 1.42", "without_the_guest": "the glass relaxes to another state, at +0.72 eV on the searches' settings", "atoms_near": "Ru -1.22 -2.10 0.02; Ru 1.69 1.64 -1.00; Ta -1.61 1.75 -0.96; Ru -1.20 0.85 2.12; Ta 1.53 0.98 2.03; Ta 2.54 -1.00 -0.12; Ru -0.99 -0.82 -2.84; Ru 0.86 -2.49 -1.85; Ru -0.16 3.03 1.10"}, "highest_saddle": {"neighbours_Å": "Ru 2.36, Ru 2.42, Ta 2.54, Ta 2.54, Ta 2.61, Ta 2.64", "charge_e": -0.78, "cell's_moment_μB": {"with_the_guest": 0.0, "glass_alone": 0.0}, "wavenumbers_per_cm": "152, 228, 267", "partial_volume_Å³": 23.8, "estimated_change_at_a_relaxed_volume_eV": -0.44, "host's_largest_move_Å": "Ru 1.65", "without_the_guest": "the glass relaxes back"}, "total_energies_over_the_lowest_site's_on_the_searches'_settings_eV": {"an_even_sample_of_the_places": [["3 Ru, 7 Ta", 1.5], ["3 Ru, 5 Ta", 1.87], ["4 Ru, 5 Ta", 1.97], ["3 Ru, 3 Ta", 2.05], ["4 Ru, 5 Ta", 2.47], ["2 Ru, 6 Ta", 2.69], ["4 Ru, 4 Ta", 3.07], ["2 Ru, 4 Ta", 3.2], ["2 Ru, 4 Ta", 3.51], ["2 Ru, 6 Ta", 3.72]], "one_period_of_the_chain": [{"from": "4 Ru, 5 Ta", "site_eV": 2.44, "jump_Å": 2.3, "through": "2 Ru, 4 Ta", "converged_saddle_eV": 2.97}, {"from": "2 Ru, 7 Ta", "site_eV": 1.8, "jump_Å": 0.8, "through": "3 Ru, 5 Ta", "top_eV": 2.98}, {"from": "2 Ru, 5 Ta", "site_eV": 2.86, "jump_Å": 0.7, "through": "2 Ru, 5 Ta", "top_eV": 3.05}, {"from": "2 Ru, 5 Ta", "site_eV": 2.66, "jump_Å": 1.6, "through": "3 Ru, 4 Ta", "top_eV": 2.85}, {"from": "3 Ru, 4 Ta", "site_eV": 2.51, "jump_Å": 1.6, "through": "3 Ru, 4 Ta", "top_eV": 3.5}, {"from": "4 Ru, 4 Ta", "site_eV": 3.33, "jump_Å": 1.6, "through": "4 Ru, 4 Ta", "rough_path's_top_eV": 3.18}, {"from": "2 Ru, 4 Ta", "site_eV": 2.48, "jump_Å": 1.3, "through": "3 Ru, 4 Ta", "rough_path's_top_eV": 2.75}, {"from": "4 Ru, 4 Ta", "site_eV": 2.04, "jump_Å": 1.6, "through": "3 Ru, 4 Ta", "top_eV": 2.03}, {"from": "4 Ru, 3 Ta", "site_eV": 0.87, "jump_Å": 0.9, "saddle": "none on the potential"}, {"from": "4 Ru, 4 Ta", "site_eV": 0.74, "jump_Å": 1.9, "through": "4 Ru, 4 Ta", "top_eV": 2.13}, {"from": "3 Ru, 4 Ta", "site_eV": 2.2, "jump_Å": 0.9, "through": "3 Ru, 5 Ta", "top_eV": 2.27}, {"from": "3 Ru, 5 Ta", "site_eV": 2.34, "jump_Å": 0.1, "through": "4 Ru, 5 Ta", "top_eV": 2.4}]}}}, "cell 2": {"search": "On the potential, 220 starts, 100 shakes of the lower sites and 423 rough paths gave sites at 102 places over 1 Å apart, and 61 saddles. No saddles were found to join 21 of the paths that were refined, which count by their highest points. In its further search for the lowest site, 500 starts had the guest in a host atom's place, and that atom in a hole beside it.", "solution_energy_eV": {"PBEsol": 1.53, "RPBE": 2.17}, "activation_energy_of_permeation_eV": {"r²SCAN": 4.27, "PBEsol": 3.77, "RPBE": 4.33}, "activation_energy_of_diffusion_eV": {"r²SCAN": 2.32, "PBEsol": 2.23, "RPBE": 2.17}, "r²SCAN": {"lowest_site": {"neighbours_Å": "Ru 2.56, Ta 2.60, Ta 2.66, Ta 2.69, Ru 2.80, Ru 2.84, Ta 2.84, Ta 3.06", "charge_e": -0.73, "cell's_moment_μB": {"with_the_guest": 0.0, "glass_alone": 0.0}, "wavenumbers_per_cm": "125, 147, 189", "partial_volume_Å³": 21.7, "estimated_change_at_a_relaxed_volume_eV": -0.39, "host's_largest_move_Å": "Ta 1.81", "without_the_guest": "the glass relaxes to another state, at +0.05 eV on the searches' settings", "atoms_near": "Ru 1.39 -1.40 -1.64; Ta -1.07 2.00 -1.26; Ta 1.40 0.29 2.25; Ta -2.50 -0.47 0.89; Ru 1.45 -2.20 0.96; Ru 0.90 2.48 1.06; Ta -1.40 -2.04 -1.40; Ta 2.22 1.13 -1.78"}, "highest_saddle": {"neighbours_Å": "Ru 2.43, Ta 2.49, Ta 2.50, Ru 2.53, Ta 2.62, Ru 2.70, Ru 2.76", "charge_e": -0.71, "cell's_moment_μB": {"with_the_guest": 0.0, "glass_alone": 0.0}, "wavenumbers_per_cm": "118, 186, 260", "partial_volume_Å³": 22.3, "estimated_change_at_a_relaxed_volume_eV": -0.41, "host's_largest_move_Å": "Ta 0.94", "without_the_guest": "the glass relaxes back", "atoms_near": "Ru 2.22 -0.03 -1.01; Ta -0.57 -1.13 2.14; Ta -0.40 -0.69 -2.37; Ru -1.72 1.21 1.40; Ta 1.14 1.84 1.48; Ru 0.44 2.39 -1.16; Ru -2.46 -1.07 -0.62; Ta -2.21 1.93 -1.62"}, "total_energies_over_the_lowest_site's_on_the_searches'_settings_eV": {"an_even_sample_of_the_places": [["4 Ru, 5 Ta", 1.49], ["7 Ru, 4 Ta", 1.97], ["1 Ru, 5 Ta", 1.4], ["4 Ru, 3 Ta", 1.68], ["3 Ru, 4 Ta", 2.16], ["3 Ru, 4 Ta", 2.13], ["3 Ru, 5 Ta", 1.83], ["5 Ru, 3 Ta", 3.29], ["5 Ru, 3 Ta", 2.99], ["4 Ru, 4 Ta", 3.61]], "one_period_of_the_chain": [{"from": "1 Ru, 5 Ta", "site_eV": 1.4, "jump_Å": 2.2, "through": "4 Ru, 3 Ta", "converged_saddle_eV": 2.25}, {"from": "4 Ru, 4 Ta", "site_eV": 2.56, "jump_Å": 1.8, "saddle": "none in DFT"}, {"from": "3 Ru, 4 Ta", "site_eV": 1.29, "jump_Å": 1.7, "through": "3 Ru, 4 Ta", "top_eV": 1.92}, {"from": "3 Ru, 3 Ta", "site_eV": 1.91, "jump_Å": 0.3, "through": "3 Ru, 3 Ta", "top_eV": 1.91}, {"from": "3 Ru, 5 Ta", "site_eV": 1.89, "jump_Å": 3.4, "through": "2 Ru, 5 Ta", "rough_path's_top_eV": 2.58}, {"from": "3 Ru, 5 Ta", "site_eV": 1.64, "jump_Å": 1.8, "saddle": "none on the potential"}, {"from": "3 Ru, 4 Ta", "site_eV": 2.16, "jump_Å": 1.1, "through": "3 Ru, 3 Ta", "top_eV": 2.33}, {"from": "4 Ru, 3 Ta", "site_eV": 2.25, "jump_Å": 1.9, "through": "4 Ru, 4 Ta", "rough_path's_top_eV": 2.16}, {"from": "4 Ru, 3 Ta", "site_eV": 1.99, "jump_Å": 1.5, "through": "4 Ru, 3 Ta", "top_eV": 2.14}, {"from": "4 Ru, 3 Ta", "site_eV": 1.86, "jump_Å": 1.5, "through": "4 Ru, 3 Ta", "rough_path's_top_eV": 1.84}, {"from": "4 Ru, 3 Ta", "site_eV": 0.73, "jump_Å": 2.2, "through": "2 Ru, 4 Ta", "top_eV": 1.53}, {"from": "2 Ru, 4 Ta", "site_eV": 1.09, "jump_Å": 0.9, "saddle": "none on the potential"}, {"from": "3 Ru, 4 Ta", "site_eV": 1.62, "jump_Å": 1.7, "through": "1 Ru, 5 Ta", "top_eV": 1.92}, {"from": "2 Ru, 6 Ta", "site_eV": 1.76, "jump_Å": 0.6, "saddle": "none on the potential"}, {"from": "2 Ru, 5 Ta", "site_eV": 2.07, "jump_Å": 2.0, "through": "2 Ru, 5 Ta", "top_eV": 2.34}, {"from": "3 Ru, 3 Ta", "site_eV": 2.41, "jump_Å": 0.4, "through": "2 Ru, 4 Ta", "top_eV": 2.41}, {"from": "2 Ru, 4 Ta", "site_eV": 2.33, "jump_Å": 1.7, "through": "4 Ru, 3 Ta", "top_eV": 2.36}, {"from": "3 Ru, 3 Ta", "site_eV": 1.71, "jump_Å": 0.1, "saddle": "none on the potential"}, {"from": "3 Ru, 3 Ta", "site_eV": 1.94, "jump_Å": 0.4, "through": "3 Ru, 3 Ta", "top_eV": 2.11}, {"from": "3 Ru, 2 Ta", "site_eV": 2.17, "jump_Å": 1.3, "through": "4 Ru, 3 Ta", "top_eV": 2.37}, {"from": "3 Ru, 5 Ta", "site_eV": 1.92, "jump_Å": 3.1, "through": "3 Ru, 4 Ta", "top_eV": 2.56}]}}}, "cell 3": {"search": "On the potential, 220 starts, 100 shakes of the lower sites and 290 rough paths gave sites at 99 places over 1 Å apart, and 44 saddles. No saddles were found to join 8 of the paths that were refined, which count by their highest points. In its further search for the lowest site, 500 starts had the guest in a host atom's place, and that atom in a hole beside it.", "solution_energy_eV": {"PBEsol": 1.32, "RPBE": 1.9}, "activation_energy_of_permeation_eV": {"r²SCAN": 4.17, "PBEsol": 3.62, "RPBE": 4.3}, "activation_energy_of_diffusion_eV": {"r²SCAN": 2.59, "PBEsol": 2.3, "RPBE": 2.4}, "r²SCAN": {"lowest_site": {"neighbours_Å": "Ru 2.43, Ru 2.49, Ta 2.50, Ru 2.63, Ta 2.65, Ta 2.72, Ta 3.20", "charge_e": -0.67, "cell's_moment_μB": {"with_the_guest": 0.0, "glass_alone": 0.0}, "wavenumbers_per_cm": "129, 185, 252", "partial_volume_Å³": 20.5, "estimated_change_at_a_relaxed_volume_eV": -0.35, "host's_largest_move_Å": "Ru 3.35", "without_the_guest": "the glass relaxes to another state, at +0.49 eV on the searches' settings"}, "highest_saddle": {"neighbours_Å": "Ru 2.33, Ta 2.39, Ta 2.50, Ru 2.61, Ru 2.71, Ta 2.74, Ta 2.77, Ta 2.85", "charge_e": -0.83, "cell's_moment_μB": {"with_the_guest": 0.0, "glass_alone": 0.0}, "wavenumbers_per_cm": "67, 190, 313", "partial_volume_Å³": 19.2, "estimated_change_at_a_relaxed_volume_eV": -0.31, "host's_largest_move_Å": "Ru 0.69", "without_the_guest": "the glass relaxes back"}, "total_energies_over_the_lowest_site's_on_the_searches'_settings_eV": {"an_even_sample_of_the_places": [["2 Ru, 5 Ta", 1.34], ["3 Ru, 4 Ta", 1.31], ["4 Ru, 5 Ta", 1.87], ["4 Ru, 5 Ta", 2.02], ["4 Ru, 3 Ta", 2.45], ["3 Ru, 3 Ta", 2.12], ["2 Ru, 6 Ta", 2.77], ["3 Ru, 1 Ta", 3.05], ["5 Ru, 3 Ta", 3.57], ["3 Ru, 4 Ta", 3.58]], "one_period_of_the_chain": [{"from": "2 Ru, 6 Ta", "site_eV": 1.61, "jump_Å": 2.3, "through": "3 Ru, 5 Ta", "converged_saddle_eV": 2.48}, {"from": "2 Ru, 5 Ta", "site_eV": 2.74, "jump_Å": 2.2, "saddle": "none on the potential"}, {"from": "3 Ru, 4 Ta", "site_eV": 1.81, "jump_Å": 1.9, "through": "4 Ru, 2 Ta", "rough_path's_top_eV": 2.17}, {"from": "3 Ru, 4 Ta", "site_eV": 1.98, "jump_Å": 2.3, "through": "3 Ru, 3 Ta", "rough_path's_top_eV": 2.27}, {"from": "3 Ru, 4 Ta", "site_eV": 2.0, "jump_Å": 0.5, "through": "4 Ru, 5 Ta", "top_eV": 1.99}, {"from": "3 Ru, 5 Ta", "site_eV": 1.94, "jump_Å": 2.2, "through": "3 Ru, 4 Ta", "top_eV": 2.8}, {"from": "2 Ru, 4 Ta", "site_eV": 2.36, "jump_Å": 0.7, "through": "1 Ru, 5 Ta", "top_eV": 2.41}, {"from": "1 Ru, 4 Ta", "site_eV": 2.4, "jump_Å": 3.5, "through": "3 Ru, 3 Ta", "top_eV": 2.25}, {"from": "4 Ru, 3 Ta", "site_eV": 0.86, "jump_Å": 2.1, "through": "4 Ru, 5 Ta", "top_eV": 1.79}, {"from": "2 Ru, 4 Ta", "site_eV": 1.57, "jump_Å": 1.3, "through": "2 Ru, 4 Ta", "top_eV": 1.42}, {"from": "1 Ru, 5 Ta", "site_eV": 0.65, "jump_Å": 2.2, "through": "2 Ru, 4 Ta", "top_eV": 1.33}, {"from": "3 Ru, 4 Ta", "site_eV": 1.31, "jump_Å": 2.4, "through": "2 Ru, 3 Ta", "top_eV": 2.23}, {"from": "3 Ru, 5 Ta", "site_eV": 2.08, "jump_Å": 2.7, "through": "2 Ru, 5 Ta", "top_eV": 2.14}, {"from": "3 Ru, 6 Ta", "site_eV": 1.98, "jump_Å": 1.0, "saddle": "none on the potential"}, {"from": "2 Ru, 4 Ta", "site_eV": 1.83, "jump_Å": 2.0, "through": "2 Ru, 5 Ta", "top_eV": 1.94}, {"from": "2 Ru, 6 Ta", "site_eV": 0.44, "jump_Å": 1.7, "through": "1 Ru, 4 Ta", "top_eV": 1.28}, {"from": "2 Ru, 4 Ta", "site_eV": 1.4, "jump_Å": 1.1, "through": "2 Ru, 6 Ta", "top_eV": 1.79}]}}}}, "doubts": ["Some of these results are doubtful; see the notes after them."], "notes_on_the_results": {"doubts": ["In cell 2, at the lowest site one of the host's Ta atoms has moved 1.8 Å, to another place. The search can miss lower sites of that sort, and the way to this one wasn't calculated.", "In cell 3, at the lowest site one of the host's Ru atoms has moved 3.3 Å, to another place. The search can miss lower sites of that sort, and the way to this one wasn't calculated.", "In cell 3, a site of the chain moved over 1 Å from all its sites when DFT relaxed it, so the chain may not join there as it does on the potential."]}, "run_times": ["r²SCAN relaxation of the glass alone, in VASP, 3 runs (100 atoms): 565 to 875 s each on 16 vCPUs (AMD EPYC, Intel Xeon).", "a map of the guest's sites and hops on the learned potential PET-MAD-S 1.6, 3 runs (101 atoms): 5,101 to 6,092 s each on 32 vCPUs (AMD EPYC, Intel Xeon).", "r²SCAN single points, relaxations and vibrations at the guest's sites, in VASP, 5 runs (101 atoms): 658 to 4,301 s each on 32 vCPUs (AMD EPYC, Intel Xeon).", "final r²SCAN single point without spin, in VASP, 10 runs (100 to 101 atoms): 1,130 to 2,127 s each on 32 vCPUs (AMD EPYC, Intel Xeon).", "final r²SCAN single point with spin, in VASP, 3 runs (100 atoms): 2,612 to 4,327 s each on 32 vCPUs (AMD EPYC, Intel Xeon).", "r²SCAN single points with and without spin, in VASP, 7 runs (101 atoms): 607 to 1,437 s each on 16 vCPUs (AMD EPYC, Intel Xeon).", "final PBEsol single point without spin, in VASP, 10 runs (100 to 101 atoms): 455 to 721 s each on 32 vCPUs (AMD EPYC, Intel Xeon).", "final RPBE single point without spin, in VASP, 10 runs (100 to 101 atoms): 453 to 981 s each on 32 vCPUs (AMD EPYC, Intel Xeon).", "r²SCAN relaxation of the glass with its guest taken out, in VASP, 12 runs (100 atoms): 724 to 2,372 s each on 16 vCPUs (AMD EPYC, Intel Xeon).", "r²SCAN single points, saddles and vibrations along the guest's chains of hops, in VASP, 3 runs (101 atoms): 6,766 to 10,908 s each on 32 vCPUs (AMD EPYC, Intel Xeon).", "the guest in the host's atoms' places, on the learned potential PET-MAD-S 1.6, 3 runs (101 atoms): 866 to 946 s each on 32 vCPUs (AMD EPYC).", "r²SCAN single points of the guest's gas or crystal, in VASP (2 atoms): 250 s on 16 vCPUs (Intel Xeon).", "PBEsol single points of the guest's gas or crystal, in VASP (2 atoms): 216 s on 16 vCPUs (AMD EPYC).", "RPBE single points of the guest's gas or crystal, in VASP (2 atoms): 210 s on 16 vCPUs (Intel Xeon)."]}